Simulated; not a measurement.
{"formula": "BaAl2O(BO3)2", "space_group": "R32", "property": "Seebeck coefficient against doping and temperature", "of": {"carriers": "holes"}, "method": {"name": "Boltzmann equation at a constant relaxation time, on r²SCAN's bands with spin–orbit coupling", "program": "The DFT code and BoltzTraP2 26.3.1", "known_error": "In our only tests with gaps over 1 eV in r²SCAN, on three oxides and TiCoSb, whose gaps reach 2.2 eV, it fell short of all 14 measured coefficients, typically by a third. Our checks add no k-points between the lines that a note describes, so a value can occasionally be off by several times what they show, above all where many bands cross near an edge, as in a supercell."}, "notes": ["Each mass is that of one parabolic band with as many holes and the same conductivity or Seebeck coefficient.", "The values without an axis are for grains of all orientations side by side.", "While one sign of carrier conducts, the coefficient depends on how the relaxation time changes with energy, and not on its length. The second set of values has scattering in proportion to the density of states, which in doped crystals missed measurements by more, nearly always falling short, and sometimes had the wrong sign.", "Doping only moves the Fermi level in the static crystal's bands, which is crude at 10²¹ per cm³. Phonon drag and polarons are left out, and whether the crystal can be so doped or so heated isn't calculated.", "The remaining notes are on the crystal's structure and ground state.", "The gap in r²SCAN is typically 20 to 30% too narrow, by our tests."], "caution": "Some of these results are doubtful; see the notes after them.", "values": {"net_doping_per_cm3": [1e+18, 1e+19, 1e+20, 1e+21], "seebeck_coefficient_microvolt_per_K": {"300 K": [801, 603, 404, 204], "600 K": [844, 645, 447, 247], "900 K": [874, 676, 477, 278]}, "seebeck_coefficient_with_scattering_by_density_of_states_microvolt_per_K": {"300 K": [795, 596, 398, 200], "600 K": [852, 654, 455, 257], "900 K": [892, 694, 495, 298]}, "seebeck_coefficient_by_axis_microvolt_per_K": {"a": {"300 K": [816, 617, 419, 222], "600 K": [877, 679, 480, 282], "900 K": [911, 712, 514, 315]}, "c": {"300 K": [792, 594, 395, 192], "600 K": [814, 616, 417, 214], "900 K": [828, 630, 431, 229]}}, "conductivity_over_relaxation_time_1e18_per_ohm_m_s": {"300 K": [0.0038, 0.038, 0.38, 3.6], "600 K": [0.0028, 0.028, 0.28, 2.6], "900 K": [0.0022, 0.022, 0.22, 2.2]}, "conductivity_over_relaxation_time_by_axis_1e18_per_ohm_m_s": {"a": {"300 K": [0.0022, 0.022, 0.22, 2.1], "600 K": [0.002, 0.02, 0.2, 1.9], "900 K": [0.0019, 0.019, 0.19, 1.9]}, "c": {"300 K": [0.007, 0.07, 0.7, 6.6], "600 K": [0.0044, 0.044, 0.44, 4.1], "900 K": [0.003, 0.03, 0.3, 2.8]}}, "fermi_level_below_the_valence_band_top_eV": {"300 K": [-0.19, -0.13, -0.07, -0.01], "600 K": [-0.42, -0.31, -0.19, -0.06], "900 K": [-0.67, -0.49, -0.31, -0.13]}, "conductivity_mass_in_electron_masses": {"300 K": [7.4, 7.4, 7.4, 7.8], "600 K": [10, 10, 10, 11], "900 K": [13, 13, 13, 13]}, "seebeck_mass_in_electron_masses": {"300 K": [11, 11, 11, 9.9], "600 K": [7.5, 7.5, 7.5, 7.1], "900 K": [6.3, 6.3, 6.3, 6.1]}, "highest_power_factor_over_relaxation_time_1e10_W_per_m_K2_s": {"300 K": 15, "600 K": 16, "900 K": 17}, "doping_at_that_power_factor_per_cm3": {"300 K": 1e+21, "600 K": 1e+21, "900 K": 1e+21}, "seebeck_coefficient_at_that_power_factor_microvolt_per_K": {"300 K": 204, "600 K": 247, "900 K": 278}, "gap_of_these_bands_eV": 5.27}, "structure": {"cell": {"a": 5.022, "c": 24.519}, "sites": [["Ba", "3a", 0, 0, 0], ["Al", "6c", 0, 0, 0.4315], ["B", "6c", 0, 0, 0.2632], ["O", "3b", 0, 0, 0.5], ["O", "18f", 0.0269, 0.5748, 0.9328]], "relaxed_in": "r²SCAN", "starting_structure": "a calculated one from the Materials Project"}, "ground_state": {"method": "r²SCAN", "program": "dft", "energy_above_hull_meV_per_atom": 18, "magnetic_order": "none"}, "notes_on_the_results": {"notes": ["The holes are so heavy that they may hop rather than move in bands, which the calculation assumes.", "The bands have a gap of 5.27 eV, against a gap of 5.27 eV without spin–orbit coupling.", "Within 0.3 eV of their top, the valence bands have maxima at a point near k = (0.19, 0, 0.23) (one valley, with one spin), at the zone-boundary point k = (0.5, 0, 0.5) (one valley, with one spin, 0.01 eV lower) and at a point near k = (0.26, 0.37, 1) (6 valleys, 0.21 eV lower). Here k is in the reciprocal axes of the conventional cell. Valleys with a barrier of under 15 meV between them count as one. Where the coupling parts the spins, a valley that is named for a point may lie beside it. Where two bands cross, the interpolation can make the crossing look like a valley.", "The sums count the calculated bands' states within 1.2 eV of the band edges, with BoltzTraP2's limit on the Fermi function's argument (fd._FD_XMAX) set to 60. For the second set, our script finds the mean squared velocity at each energy in bins of 0.005 meV, on up to eight randomly shifted k-meshes.", "BoltzTraP2 interpolated the bands from 239 k-points that symmetry leaves distinct, and misses further points near the edges by about 1 meV. The crystal's lattice planes lie up to 8.2 Å apart, so each k-point near a band edge was put on a line of 16 across the zone, at right angles to those planes. As a check, the sums were repeated with lines of half as many, and with a Fourier series that is smoother from one line to the next, each time with other random shifts. That changes the given tables of Seebeck coefficients and conductivities by 1% or less, with a coefficient's size taken as at least 86 μV/K and at most 500.", "The highest power factor is sought among the dopings of 10¹⁷ to 10²¹ per cm³ that give the coefficient the carriers' own sign, and leave the Fermi level within 0.5 eV of the gap. At 300, 600 and 900 K it is still rising at one of those limits."]}, "run_times": {"this_property": ["r²SCAN+SOC single point with band energies, 3 runs (12 atoms, 64 k-points): from 8 s (bands at 16 k-points) to 24 s (bands at 52 k-points) on 16 vCPUs (AMD EPYC), summing to 46 s.", "r²SCAN+SOC single point with band energies (12 atoms, 64 k-points, bands at 170 k-points): 3.7 min on 4 vCPUs (Intel Xeon).", "BoltzTraP2, band interpolation and Boltzmann transport, 3 runs (12 atoms, 16 bands): from 21 s (163 irreducible k-points) to 30 s (239 irreducible k-points) on 4 vCPUs (AMD EPYC), summing to 73 s.", "BoltzTraP2, band interpolation and search for valleys (12 atoms, 16 bands, 75 irreducible k-points): 3 s on 4 vCPUs (Intel Xeon).", "Together these used 32 vCPU-minutes."]}}